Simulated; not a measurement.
{"formula": "CdSnAsP", "space_group": "I2_12_12_1", "property": "Seebeck coefficient against doping and temperature", "of": {"carriers": "electrons"}, "method": {"name": "Boltzmann equation at a constant relaxation time, on r²SCAN's bands with spin–orbit coupling and without rVV10", "program": "The DFT code and BoltzTraP2 26.3.1", "known_error": "In our tests on 18 doped crystals with gaps under 1 eV in r²SCAN, it missed 76 measured coefficients by 24 μV/K in the median, and nine in ten by under 100."}, "notes": ["BoltzTraP2 interpolated the bands from 251 k-points that symmetry leaves distinct, and misses further points near the edges by about 2 meV.", "The undoped values hang on the gap, and the coefficient above all on the assumption that electrons and holes have the same relaxation time. At 300 K they hold only for a perfect crystal, since a real one's defects can outnumber so few carriers.", "Each mass is that of one parabolic band with as many electrons and the same conductivity or Seebeck coefficient. Those are of the electrons alone, and count the undoped crystal's own among them.", "The values without an axis are for grains of all orientations side by side.", "While one sign of carrier conducts, the coefficient depends on how the relaxation time changes with energy, and not on its length. The second set of values has scattering in proportion to the density of states, which in doped crystals missed measurements by more, nearly always falling short, and sometimes had the wrong sign.", "Doping only moves the Fermi level in the static crystal's bands, which is crude at 10²¹ per cm³. Phonon drag and polarons are left out, and whether the crystal can be so doped or so heated isn't calculated."], "caution": "Some of these results are doubtful; see the notes after them.", "structure": {"cell": {"a": 5.967, "b": 6.04, "c": 11.78}, "sites": [["Cd", "4c", 0, 0.25, 0.1157], ["Sn", "4c", 0, 0.25, 0.6237], ["As", "4a", 0.2479, 0, 0.25], ["P", "4b", 0.25, 0.5122, 0]], "relaxed_in": "r²SCAN+rVV10", "starting_structure": "a calculated one, made by putting other elements into a structure from the Materials Project or the Crystallography Open Database and relaxing it with the learned potential PET-OMat"}, "values": {"net_doping_per_cm3": [1e+18, 1e+19, 1e+20, 1e+21], "seebeck_coefficient_microvolt_per_K": {"300 K": [-120, -40, null, null], "600 K": [-202, -81, null, null], "900 K": [-187, -121, null, null]}, "seebeck_coefficient_with_scattering_by_density_of_states_microvolt_per_K": {"300 K": [-65, -4, null, null], "600 K": [-130, -17, null, null], "900 K": [-148, -38, null, null]}, "seebeck_coefficient_by_axis_microvolt_per_K": {"a": {"300 K": [-120, -41, null, null], "600 K": [-203, -81, null, null], "900 K": [-187, -121, null, null]}, "b": {"300 K": [-121, -41, null, null], "600 K": [-204, -82, null, null], "900 K": [-188, -123, null, null]}, "c": {"300 K": [-119, -40, null, null], "600 K": [-201, -80, null, null], "900 K": [-186, -119, null, null]}}, "conductivity_over_relaxation_time_1e18_per_ohm_m_s": {"300 K": [0.51, 3.1, null, null], "600 K": [0.44, 3.0, null, null], "900 K": [0.59, 2.7, null, null]}, "conductivity_over_relaxation_time_by_axis_1e18_per_ohm_m_s": {"a": {"300 K": [0.51, 3.1, null, null], "600 K": [0.44, 3.0, null, null], "900 K": [0.59, 2.7, null, null]}, "b": {"300 K": [0.46, 2.9, null, null], "600 K": [0.4, 2.8, null, null], "900 K": [0.54, 2.5, null, null]}, "c": {"300 K": [0.55, 3.3, null, null], "600 K": [0.47, 3.1, null, null], "900 K": [0.63, 2.9, null, null]}}, "undoped_seebeck_coefficient_microvolt_per_K": {"300 K": -508, "600 K": -248, "900 K": -156}, "undoped_seebeck_coefficient_with_scattering_by_density_of_states_microvolt_per_K": {"300 K": -624, "600 K": -290, "900 K": -182}, "undoped_seebeck_coefficient_by_axis_microvolt_per_K": {"a": {"300 K": -512, "600 K": -247, "900 K": -156}, "b": {"300 K": -526, "600 K": -250, "900 K": -155}, "c": {"300 K": -490, "600 K": -247, "900 K": -156}}, "undoped_conductivity_over_relaxation_time_1e18_per_ohm_m_s": {"300 K": 0.00052, "600 K": 0.067, "900 K": 0.41}, "undoped_conductivity_over_relaxation_time_by_axis_1e18_per_ohm_m_s": {"a": {"300 K": 0.00052, "600 K": 0.067, "900 K": 0.42}, "b": {"300 K": 0.00046, "600 K": 0.061, "900 K": 0.38}, "c": {"300 K": 0.00058, "600 K": 0.072, "900 K": 0.44}}, "undoped_carriers_of_each_sign_per_cm3": {"300 K": 790000000000000.0, "600 K": 1.3e+17, "900 K": 1e+18}, "fermi_level_above_the_conduction_band_bottom_eV": {"300 K": [0.07, 0.27, null, null], "600 K": [0.03, 0.25, null, null], "900 K": [0.01, 0.22, null, null]}, "conductivity_mass_in_electron_masses": {"300 K": [0.056, 0.091, null, null], "600 K": [0.065, 0.096, null, null], "900 K": [0.08, 0.1, null, null]}, "seebeck_mass_in_electron_masses": {"300 K": [0.045, 0.063, null, null], "600 K": [0.05, 0.066, null, null], "900 K": [0.058, 0.071, null, null]}, "highest_power_factor_over_relaxation_time_1e10_W_per_m_K2_s": {"300 K": 0.73, "600 K": 2.1, "900 K": 5.1}, "doping_at_that_power_factor_per_cm3": {"300 K": 8e+17, "600 K": 4e+18, "900 K": 5e+19}, "seebeck_coefficient_at_that_power_factor_microvolt_per_K": {"300 K": -136, "600 K": -126, "900 K": -78}, "with_a_coefficient_of_at_least_100_microvolt_per_K": {"highest_power_factor_over_relaxation_time_1e10_W_per_m_K2_s": {"900 K": 4.1}, "doping_at_that_power_factor_per_cm3": {"900 K": 2e+19}, "seebeck_coefficient_at_that_power_factor_microvolt_per_K": {"900 K": -100}}, "gap_of_these_bands_eV": 0.38}, "ground_state": {"method": "r²SCAN+rVV10", "program": "dft", "energy_above_hull_meV_per_atom": 4, "magnetic_order": "none"}, "notes_on_the_results": {"notes": ["The undoped crystal's own electrons and holes change the coefficient by 10 μV/K or more up to 10¹⁸ per cm³ at 900 K, and the second set's often at heavier doping and lower temperature too. Those values hang on the gap, and on giving electrons and holes the same relaxation time. r²SCAN usually makes a gap too narrow. HSE06 gives these bands a gap of 0.75 eV.", "The bands have a gap of 0.38 eV, against a gap of 0.42 eV without spin–orbit coupling.", "Within 0.3 eV of their bottom, the conduction bands have minima at Γ (one valley).", "A null Seebeck coefficient at one doping is where the Fermi level would lie over 0.5 eV beyond the gap, which wasn't calculated.", "The highest power factor is sought among the dopings of 10¹⁷ to 10²¹ per cm³ that give the coefficient the carriers' own sign, and leave the Fermi level within 0.5 eV of the gap. At 900 K it is still rising at one of those limits. At 900 K its coefficient is under 100 μV/K in size, so the carriers' own conduction of heat would leave a poor thermoelectric.", "The remaining notes are on the crystal's structure and ground state.", "In r²SCAN+rVV10, a gap as narrow as this crystal's is often half the real one, or less."]}, "run_times": {"this_property": ["r²SCAN single point, 2 runs (8 atoms): 11 s (48 k-points) and 15 s (200 k-points) on 4 vCPUs (AMD EPYC).", "r²SCAN single point with band energies (8 atoms, 135 k-points, bands at 115 k-points): 12 s on 16 vCPUs (AMD EPYC).", "r²SCAN single point with band energies (8 atoms, 135 k-points, bands at 4 k-points): 16 s on 4 vCPUs (AMD EPYC).", "r²SCAN+SOC single point with band energies, 4 runs (8 atoms, 96 k-points): from 17 s (bands at 21 k-points) to 43 s (bands at 109 k-points) on 16 vCPUs (AMD EPYC), summing to 2.0 min.", "BoltzTraP2, band interpolation and Boltzmann transport (8 atoms, 10 bands, 251 irreducible k-points): 10 s on 4 vCPUs (AMD EPYC).", "BoltzTraP2, band interpolation and search for valleys (8 atoms, 10 bands, 251 irreducible k-points): 10 s on 4 vCPUs (AMD EPYC).", "Together these used 39 vCPU-minutes."]}}